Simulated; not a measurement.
{"formula": "Y3ZrIr8", "space_group": "R3m", "property": "electric field gradients and quadrupole couplings", "method": {"name": "r²SCAN", "program": "dft", "known_error": "These runs use's own PAW data, which differ from the ground state's."}, "notes": ["The gradients are for atoms at rest. Vzz is the tensor's principal value of largest size. A coupling is the size of eQVzz/h, for the isotope's tabulated quadrupole moment Q (Stone, IAEA, INDC(NDS)-0833, 2021). A site's number counts its element's sites in the structure's order.", "Spin–orbit coupling is left out, which can move the gradients at and beside Ir. In our tests it moved some heavy elements' by next to nothing, and Bi's in Bi₂Se₃ by over half."], "caution": "Some of these results are doubtful; see the notes after them.", "values": {"sites": {"Y1": {"Vzz_1e21_V_per_m2": 0.88, "asymmetry": 0.0}, "Y2": {"Vzz_1e21_V_per_m2": 0.21, "asymmetry": 0.0}, "Y3": {"Vzz_1e21_V_per_m2": -0.92, "asymmetry": 0.0}, "Zr": {"Vzz_1e21_V_per_m2": -0.31, "asymmetry": 0.0, "isotope": "91Zr", "quadrupole_coupling_size_MHz": 1.3, "highest_NQR_line_MHz": 0.391}, "Ir1": {"Vzz_1e21_V_per_m2": -20.9, "asymmetry": 0.0, "Vzz_axis": "along c", "isotope": "191Ir", "quadrupole_coupling_size_MHz": 411, "highest_NQR_line_MHz": 206}, "Ir2": {"Vzz_1e21_V_per_m2": -21.4, "asymmetry": 0.0, "Vzz_axis": "along c", "isotope": "191Ir", "quadrupole_coupling_size_MHz": 422, "highest_NQR_line_MHz": 211}, "Ir3": {"Vzz_1e21_V_per_m2": -20.7, "asymmetry": 0.12, "Vzz_axis": "at 34° to its shortest bond (to Ir)", "isotope": "191Ir", "quadrupole_coupling_size_MHz": 408, "highest_NQR_line_MHz": 205}, "Ir4": {"Vzz_1e21_V_per_m2": -21.6, "asymmetry": 0.08, "Vzz_axis": "at 36° to its shortest bond (to Ir)", "isotope": "191Ir", "quadrupole_coupling_size_MHz": 426, "highest_NQR_line_MHz": 213}}}, "structure": {"cell": {"a": 5.302, "c": 25.985}, "sites": [["Y", "3a", 0, 0, 0], ["Y", "3a", 0, 0, 0.1254], ["Y", "3a", 0, 0, 0.5006], ["Zr", "3a", 0, 0, 0.625], ["Ir", "3a", 0, 0, 0.3128], ["Ir", "3a", 0, 0, 0.8127], ["Ir", "9b", 0.1657, 0.8343, 0.8974], ["Ir", "9b", 0.1675, 0.8325, 0.3948]], "relaxed_in": "r²SCAN", "starting_structure": "a calculated one from the Alexandria database"}, "ground_state": {"method": "r²SCAN", "program": "dft", "energy_above_hull_meV_per_atom": 38, "magnetic_order": "none"}, "notes_on_the_results": {"notes": ["By Löwdin's projections in the DFT code, Ir1's d orbitals hold 7.96 electrons, and dxy + dx²−y² − (dxz + dyz)/2 − dz² is +0.23, with z along the axis of Vzz; Ir2's d orbitals hold 7.99 electrons, and dxy + dx²−y² − (dxz + dyz)/2 − dz² is +0.24, with z along the axis of Vzz; Ir4's d orbitals hold 7.98 electrons, and dxy + dx²−y² − (dxz + dyz)/2 − dz² is +0.24, with z along the axis of Vzz. These counts move charge from anions to cations, so they compare only between sites with like neighbours, and to about 0.03 electron. A positive imbalance makes Vzz more positive, but uneven p orbitals, which aren't counted, often outweigh it.", "The gradient at Ir1, Ir2, Ir3 and Ir4 is less sure than the known error says.", "At Y1, Y2, Y3 and Zr, a coarser mesh of k-points may change the gradient by up to a quarter, or by 0.04 × 10²¹ V/m² where it is small."]}, "run_times": {"this_property": ["r²SCAN single point with electric field gradients (12 atoms, 864 k-points): 94 s on 4 vCPUs (Intel Xeon).", "r²SCAN single point with electric field gradients on a coarser k-mesh as a check (12 atoms, 500 k-points): 48 s on 4 vCPUs (Intel Xeon).", "r²SCAN single point (12 atoms, 500 k-points): 69 s on 4 vCPUs (Intel Xeon).", "Together these used 14 vCPU-minutes."]}}